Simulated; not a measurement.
{"formula": "Mg2Zr5O12", "space_group": "P-1", "property": "effective masses", "method": {"name": "r²SCAN without spin–orbit coupling or phonons, as the bare bands' conductivity masses, averaged over each edge's carriers at 300 K", "program": "The DFT code and BoltzTraP2 26.3.1"}, "notes": ["A carrier's mass is the harmonic mean over directions.", "The distance to the next band is the least at one k-point, among the states within 0.1 eV of the edge.", "Coordinates of k are in the reciprocal axes of the conventional cell.", "The remaining notes are on the crystal's structure and ground state.", "The gap in r²SCAN is typically 20 to 30% too narrow, by our tests."], "caution": "Some of these results are doubtful; see the notes after them.", "structure": {"cell": {"a": 6.071, "b": 6.171, "c": 12.417, "alpha": 99.52, "beta": 99.45, "gamma": 98.89}, "sites": [["Mg", "2i", 0.0965, 0.1372, 0.4097], ["Mg", "2i", 0.3614, 0.6789, 0.9538], ["Zr", "2i", 0.1135, 0.1457, 0.9116], ["Zr", "2i", 0.1784, 0.3908, 0.6808], ["Zr", "2i", 0.2011, 0.3858, 0.1798], ["Zr", "2i", 0.3646, 0.6998, 0.4491], ["Zr", "2i", 0.4868, 0.9929, 0.7523], ["O", "2i", 0.0529, 0.413, 0.8356], ["O", "2i", 0.0727, 0.8129, 0.4594], ["O", "2i", 0.0786, 0.8197, 0.9565], ["O", "2i", 0.0868, 0.4187, 0.3397], ["O", "2i", 0.1635, 0.064, 0.7106], ["O", "2i", 0.189, 0.0531, 0.1909], ["O", "2i", 0.3136, 0.421, 0.039], ["O", "2i", 0.3278, 0.4511, 0.5473], ["O", "2i", 0.4101, 0.674, 0.7813], ["O", "2i", 0.4265, 0.6816, 0.2847], ["O", "2i", 0.4347, 0.0829, 0.4101], ["O", "2i", 0.441, 0.1098, 0.9092]], "relaxed_in": "r²SCAN", "starting_structure": "a calculated one from the Materials Project"}, "values": {"electron_mass_mₑ": 5.0, "electron_masses_by_direction_mₑ": {"at 30° from the normal to the ac plane": 4.0, "at 7° from [01−1]": 4.9, "at 17° from a": 7.1}, "electron_density_of_states_mass_mₑ": 5.5, "effective_density_of_conduction_states_at_300_K_per_cm3": 3.2e+20, "conduction_bottom_at": "Γ", "distance_to_the_next_conduction_band_eV": 0.03, "hole_mass_mₑ": 4.9, "hole_masses_by_direction_mₑ": {"at 17° from [110]": 2.9, "at 8° from the normal to the ab plane": 6.2, "at 18° from [1−10]": 9.8}, "hole_density_of_states_mass_mₑ": 8.3, "effective_density_of_valence_states_at_300_K_per_cm3": 6e+20, "valence_top_at": "near k = (−0.28, 0.41, 0.18)", "distance_to_the_next_valence_band_eV": 0.0}, "ground_state": {"method": "r²SCAN", "program": "dft", "energy_above_hull_meV_per_atom": 44, "magnetic_order": "none"}, "notes_on_the_results": {"notes": ["A check of the slopes at some points suggests that the interpolation makes the holes about 12% too heavy."], "on_the_method": {"known_error": "We have no test on bands as narrow as its electrons' and holes', whose masses depend strongly on the functional, and whose real carriers often hop as small polarons."}}, "run_times": {"this_property": ["r²SCAN single point with band energies, 6 runs (38 atoms, 24 k-points): from 9 s (bands at 1 k-point) to 71 s (bands at 320 k-points) on 16 vCPUs (AMD EPYC), summing to 4.2 min.", "BoltzTraP2, band interpolation and Boltzmann transport (38 atoms, 14 bands, 424 irreducible k-points): 10 s on 4 vCPUs (AMD EPYC).", "Together these used 68 vCPU-minutes."]}}